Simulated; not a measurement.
{"formula": "La3PtSi3", "space_group": "Imm2", "property": "magnetic moments under pressure", "method": {"name": "r²SCAN, from cells of slightly less and more volume with the shape and atoms relaxed, at 0 K", "program": "dft", "known_error": "In our tests of r²SCAN on three strongly magnetic metals, the net moment's fall with pressure was within 12% of the measured one in two of them, but three times too small in YFe₂, and in 29 crystals whose d ln m/d ln V was 1 or more, another meta-GGA found no magnetic order in half, and typically differed by a factor of two in the rest."}, "notes": ["The values leave out spin–orbit coupling."], "caution": "The crystal's structure or ground state is in some doubt; see the notes after the results.", "structure": {"cell": {"a": 4.153, "b": 4.423, "c": 18.684}, "sites": [["La", "2a", 0, 0, 0], ["La", "2a", 0, 0, 0.3671], ["La", "2b", 0, 0.5, 0.6833], ["Pt", "2b", 0, 0.5, 0.2487], ["Si", "2a", 0, 0, 0.5459], ["Si", "2a", 0, 0, 0.8207], ["Si", "2b", 0, 0.5, 0.1213]], "relaxed_in": "r²SCAN", "starting_structure": "a calculated one from the Alexandria database"}, "values": {"log_moment_slope_with_log_volume": 1.38, "hydrostatic_bulk_modulus_GPa": 75.2}, "ground_state": {"method": "r²SCAN", "program": "dft", "energy_above_hull_meV_per_atom": 37, "magnetic_order": "ferromagnetic", "kind_of_order_is_decided_in_this_method": false}, "notes_on_the_results": {"notes": ["With 2% less and more volume (steps of 0.02 in ln V), and the shape and atoms relaxed, in the same magnetic order, the pressure changes by +1.57 and −1.44 GPa, which is a bulk modulus of 75.2 GPa. Each 1% of volume changes a by 0.34%, b by 0.36% and c by 0.31%.", "The integral of the spin density's size, which is 0.10 μB per atom, changes by −2.83% when squeezed and by +2.69% when stretched, so d ln m/d ln V is 1.38. The net moment changes by −0.018 and +0.016 μB per formula unit.", "The remaining notes are on the crystal's structure and ground state.", "The magnetic order is undecided, since a rougher run with opposed spins, which are slight within the atomic spheres, ended near or below parallel spins and wasn't followed up. DFT often gives a metal weak moments that the real one lacks, so this one's may not be real."]}, "run_times": {"this_property": ["r²SCAN relaxation in a fixed cell, 6 runs (7 atoms, 512 k-points, spin-polarised): from 36 s (2 steps) to 68 s (4 steps) on 16 vCPUs (AMD EPYC), summing to 4.8 min."]}}